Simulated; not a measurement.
{"material": "amorphous P₀.₈Hf₀.₂O₂.₄ on GaN", "family": "amorphous insulators on GaN and silicon carbide", "design": {"channel": "GaN", "host": "P", "guest": "Hf", "share": 0.2, "nitrogen": 0}, "what": "one periodic stack of amorphous P₀.₈Hf₀.₂O₂.₄ and GaN(0001), with two interfaces", "formula": "Ga120Hf7H18N120O93P28", "method": "Quenched from the melt with the learned potential PET-MAD, and partly relaxed in r²SCAN with the channel's inner planes held. The barriers use this stack's line-up, HSE06 edges for the channel, and dielectric-dependent PBE0 edges for the vibrating glass. The channel is two mirrored halves, whose backs are capped with hydrogen and face each other across a gap.", "check_against_measurements": {"summary": "Barriers for holes were compared with 18 photoemission values from three groups, mostly of simple oxides on GaN. A change of insulator within one group's values was 0.63 eV off, against 1.03 eV for predicting no change, but among the metal oxides alone it was hardly better than predicting no change. Barriers for electrons failed the same check (1.6 eV off, no better than no change), and oxynitrides, the interface's own dipole and the other properties are unchecked.", "properties": {"barrier for holes": {"bar": "missed, with an error in a change of 0.63 eV, where 0.5 was allowed and predicting no change gives 1.03", "least_change_taken_as_resolved": "0.65 eV"}}, "failed": {"barrier for electrons": "an error in a change of 1.63 eV, against a bar of 0.50 and 1.60 for predicting no change"}}, "known_limit": "Against 12 measured cases on GaN and SiC, ten of this method's conduction edges were within about 0.8 eV, as often high as low. MgO's was about 3 eV too low, and that of an oxide of Al and Ti 1.5 eV too high. So a change in the barrier for electrons between insulators was no better than predicting none.", "caveats": ["By our own rule, a cell is partly crystallised if its cations' strongest Bragg peak is over half a perfect crystal's. Glassy ones have 0.15 to 0.4 of it, and some lie between.", "The hybrid's gaps of these glasses can miss those of real films by about 2 eV either way. Silica's is 9.9 eV against a measured 8.9 (Afanas'ev and Stesmans, 2000), and MgO's barriers on GaN are 2.3 eV for holes and 0.1 for electrons, against a measured 1.2 and 2.8 (Supardan and colleagues, 2019)."], "quench_ps": 13.8, "partly_crystallised": false, "strongest_bragg_peak_of_the_cations": 0.247, "barriers_ev": {"electrons": 5.968, "holes": -0.033}, "r2scan_gap_at_one_k_point_ev": 0.038, "largest_force_left_ev_angstrom": 0.307, "structure_from_learned_potential": {"lattice_angstrom": [[9.567, 5.524, 0.0], [-9.567, 5.524, 0.0], [0.0, 0.0, 52.983]], "sites_fractional": [["Ga", 0.0056, 0.4983, 0.5308], ["Ga", 0.1768, 0.8282, 0.5309], ["Ga", 0.0003, 0.9952, 0.5237], ["Ga", 0.1635, 0.3279, 0.5302], ["Ga", 0.3317, 0.6676, 0.5306], ["Ga", 0.3342, 0.1655, 0.5288], ["Ga", 0.5013, 0.4958, 0.5286], ["Ga", 0.6639, 0.8256, 0.5294], ["Ga", 0.5023, 0.9975, 0.5299], ["Ga", 0.6691, 0.3393, 0.528], ["Ga", 0.8411, 0.6614, 0.5284], ["Ga", 0.8303, 0.1721, 0.5301], ["N", 0.1672, 0.6612, 0.5164], ["N", 0.3368, 0.9996, 0.5182], ["N", 0.1666, 0.1631, 0.5166], ["N", 0.332, 0.4984, 0.5189], ["N", 0.4996, 0.8296, 0.518], ["N", 0.497, 0.3314, 0.516], ["N", 0.6724, 0.6628, 0.5178], ["N", 0.8308, 0.9989, 0.5197], ["N", 0.6635, 0.167, 0.517], ["N", 0.8416, 0.4975, 0.5167], ["N", 0.0079, 0.8324, 0.517], ["N", 0.9991, 0.3294, 0.5178], ["Ga", 0.1664, 0.6654, 0.4804], ["Ga", 0.3337, 0.9996, 0.4809], ["Ga", 0.1684, 0.168, 0.4797], ["Ga", 0.3327, 0.5002, 0.4811], ["Ga", 0.4987, 0.8325, 0.4807], ["Ga", 0.4996, 0.3331, 0.4798], ["Ga", 0.6675, 0.6656, 0.4804], ["Ga", 0.8315, 0.0004, 0.4804], ["Ga", 0.6657, 0.1667, 0.4804], ["Ga", 0.8352, 0.4993, 0.4802], ["Ga", 0.0017, 0.8317, 0.4799], ["Ga", 0.9999, 0.3337, 0.4809], ["N", 0.0, 0.5, 0.4685], ["N", 0.1667, 0.8333, 0.4685], ["N", 0.0, 0.0, 0.4685], ["N", 0.1667, 0.3333, 0.4685], ["N", 0.3333, 0.6667, 0.4685], ["N", 0.3333, 0.1667, 0.4685], ["N", 0.5, 0.5, 0.4685], ["N", 0.6667, 0.8333, 0.4685], ["N", 0.5, 0.0, 0.4685], ["N", 0.6667, 0.3333, 0.4685], ["N", 0.8333, 0.6667, 0.4685], ["N", 0.8333, 0.1667, 0.4685], ["Ga", 0.0, 0.5, 0.4315], ["Ga", 0.1667, 0.8333, 0.4315], ["Ga", 0.0, 0.0, 0.4315], ["Ga", 0.1667, 0.3333, 0.4315], ["Ga", 0.3333, 0.6667, 0.4315], ["Ga", 0.3333, 0.1667, 0.4315], ["Ga", 0.5, 0.5, 0.4315], ["Ga", 0.6667, 0.8333, 0.4315], ["Ga", 0.5, 0.0, 0.4315], ["Ga", 0.6667, 0.3333, 0.4315], ["Ga", 0.8333, 0.6667, 0.4315], ["Ga", 0.8333, 0.1667, 0.4315], ["N", 0.1667, 0.6667, 0.4194], ["N", 0.3333, 1.0, 0.4194], ["N", 0.1667, 0.1667, 0.4194], ["N", 0.3333, 0.5, 0.4194], ["N", 0.5, 0.8333, 0.4194], ["N", 0.5, 0.3333, 0.4194], ["N", 0.6667, 0.6667, 0.4194], ["N", 0.8333, 1.0, 0.4194], ["N", 0.6667, 0.1667, 0.4194], ["N", 0.8333, 0.5, 0.4194], ["N", 0.0, 0.8333, 0.4194], ["N", 1.0, 0.3333, 0.4194], ["Ga", 0.1667, 0.6667, 0.3825], ["Ga", 0.3333, 1.0, 0.3825], ["Ga", 0.1667, 0.1667, 0.3825], ["Ga", 0.3333, 0.5, 0.3825], ["Ga", 0.5, 0.8333, 0.3825], ["Ga", 0.5, 0.3333, 0.3825], ["Ga", 0.6667, 0.6667, 0.3825], ["Ga", 0.8333, 1.0, 0.3825], ["Ga", 0.6667, 0.1667, 0.3825], ["Ga", 0.8333, 0.5, 0.3825], ["Ga", 0.0, 0.8333, 0.3825], ["Ga", 1.0, 0.3333, 0.3825], ["N", 0.0, 0.5, 0.3704], ["N", 0.1667, 0.8333, 0.3704], ["N", 0.0, 0.0, 0.3704], ["N", 0.1667, 0.3333, 0.3704], ["N", 0.3333, 0.6667, 0.3704], ["N", 0.3333, 0.1667, 0.3704], ["N", 0.5, 0.5, 0.3704], ["N", 0.6667, 0.8333, 0.3704], ["N", 0.5, 0.0, 0.3704], ["N", 0.6667, 0.3333, 0.3704], ["N", 0.8333, 0.6667, 0.3704], ["N", 0.8333, 0.1667, 0.3704], ["Ga", 0.0, 0.5, 0.3335], ["Ga", 0.1667, 0.8333, 0.3335], ["Ga", 0.0, 0.0, 0.3335], ["Ga", 0.1667, 0.3333, 0.3335], ["Ga", 0.3333, 0.6667, 0.3335], ["Ga", 0.3333, 0.1667, 0.3335], ["Ga", 0.5, 0.5, 0.3335], ["Ga", 0.6667, 0.8333, 0.3335], ["Ga", 0.5, 0.0, 0.3335], ["Ga", 0.6667, 0.3333, 0.3335], ["Ga", 0.8333, 0.6667, 0.3335], ["Ga", 0.8333, 0.1667, 0.3335], ["N", 0.1667, 0.6667, 0.3214], ["N", 0.3333, 1.0, 0.3214], ["N", 0.1667, 0.1667, 0.3214], ["N", 0.3333, 0.5, 0.3214], ["N", 0.5, 0.8333, 0.3214], ["N", 0.5, 0.3333, 0.3214], ["N", 0.6667, 0.6667, 0.3214], ["N", 0.8333, 1.0, 0.3214], ["N", 0.6667, 0.1667, 0.3214], ["N", 0.8333, 0.5, 0.3214], ["N", 0.0, 0.8333, 0.3214], ["N", 1.0, 0.3333, 0.3214], ["H", 0.3333, 1.0, 0.3021], ["H", 0.1667, 0.1667, 0.3021], ["H", 0.3333, 0.5, 0.3021], ["H", 0.5, 0.8333, 0.3021], ["H", 0.6667, 0.6667, 0.3021], ["H", 0.6667, 0.1667, 0.3021], ["H", 0.8333, 0.5, 0.3021], ["H", 0.0, 0.8333, 0.3021], ["H", 1.0, 0.3333, 0.3021], ["Ga", 0.9898, 0.4893, 0.9992], ["Ga", 0.1633, 0.8328, 0.0002], ["Ga", 0.9963, 0.9968, 0.0015], ["Ga", 0.1639, 0.3336, 0.0013], ["Ga", 0.3298, 0.6659, 0.0061], ["Ga", 0.3283, 0.1659, 0.0013], ["Ga", 0.4943, 0.4987, 0.9999], ["Ga", 0.6682, 0.8346, 0.0002], ["Ga", 0.4995, 0.0057, 0.9992], ["Ga", 0.6628, 0.3322, 0.0015], ["Ga", 0.8323, 0.6621, 0.9994], ["Ga", 0.8369, 0.1644, 0.0005], ["N", 0.1596, 0.6622, 0.0108], ["N", 0.3308, 0.9984, 0.0119], ["N", 0.1613, 0.1658, 0.0126], ["N", 0.3313, 0.5005, 0.0133], ["N", 0.4983, 0.8354, 0.0105], ["N", 0.4946, 0.3339, 0.0125], ["N", 0.6644, 0.6646, 0.0104], ["N", 0.8306, 0.997, 0.0136], ["N", 0.6689, 0.1657, 0.0116], ["N", 0.8296, 0.4965, 0.0127], ["N", 0.9972, 0.8298, 0.012], ["N", 0.9987, 0.3302, 0.013], ["Ga", 0.1635, 0.6656, 0.0494], ["Ga", 0.3332, 0.9999, 0.0491], ["Ga", 0.1657, 0.1664, 0.0494], ["Ga", 0.3333, 0.4984, 0.0502], ["Ga", 0.5019, 0.8356, 0.0494], ["Ga", 0.4995, 0.3336, 0.0493], ["Ga", 0.667, 0.6663, 0.0485], ["Ga", 0.8336, 0.0003, 0.0497], ["Ga", 0.6678, 0.1668, 0.0489], ["Ga", 0.833, 0.4996, 0.0492], ["Ga", 0.9992, 0.8327, 0.0491], ["Ga", 0.9996, 0.3327, 0.0494], ["N", 0.0, 0.5, 0.0611], ["N", 0.1667, 0.8333, 0.0611], ["N", 0.0, 0.0, 0.0611], ["N", 0.1667, 0.3333, 0.0611], ["N", 0.3333, 0.6667, 0.0611], ["N", 0.3333, 0.1667, 0.0611], ["N", 0.5, 0.5, 0.0611], ["N", 0.6667, 0.8333, 0.0611], ["N", 0.5, 0.0, 0.0611], ["N", 0.6667, 0.3333, 0.0611], ["N", 0.8333, 0.6667, 0.0611], ["N", 0.8333, 0.1667, 0.0611], ["Ga", 0.0, 0.5, 0.098], ["Ga", 0.1667, 0.8333, 0.098], ["Ga", 0.0, 0.0, 0.098], ["Ga", 0.1667, 0.3333, 0.098], ["Ga", 0.3333, 0.6667, 0.098], ["Ga", 0.3333, 0.1667, 0.098], ["Ga", 0.5, 0.5, 0.098], ["Ga", 0.6667, 0.8333, 0.098], ["Ga", 0.5, 0.0, 0.098], ["Ga", 0.6667, 0.3333, 0.098], ["Ga", 0.8333, 0.6667, 0.098], ["Ga", 0.8333, 0.1667, 0.098], ["N", 0.1667, 0.6667, 0.1101], ["N", 0.3333, 1.0, 0.1101], ["N", 0.1667, 0.1667, 0.1101], ["N", 0.3333, 0.5, 0.1101], ["N", 0.5, 0.8333, 0.1101], ["N", 0.5, 0.3333, 0.1101], ["N", 0.6667, 0.6667, 0.1101], ["N", 0.8333, 1.0, 0.1101], ["N", 0.6667, 0.1667, 0.1101], ["N", 0.8333, 0.5, 0.1101], ["N", 0.0, 0.8333, 0.1101], ["N", 1.0, 0.3333, 0.1101], ["Ga", 0.1667, 0.6667, 0.1471], ["Ga", 0.3333, 1.0, 0.1471], ["Ga", 0.1667, 0.1667, 0.1471], ["Ga", 0.3333, 0.5, 0.1471], ["Ga", 0.5, 0.8333, 0.1471], ["Ga", 0.5, 0.3333, 0.1471], ["Ga", 0.6667, 0.6667, 0.1471], ["Ga", 0.8333, 1.0, 0.1471], ["Ga", 0.6667, 0.1667, 0.1471], ["Ga", 0.8333, 0.5, 0.1471], ["Ga", 0.0, 0.8333, 0.1471], ["Ga", 1.0, 0.3333, 0.1471], ["N", 0.0, 0.5, 0.1591], ["N", 0.1667, 0.8333, 0.1591], ["N", 0.0, 0.0, 0.1591], ["N", 0.1667, 0.3333, 0.1591], ["N", 0.3333, 0.6667, 0.1591], ["N", 0.3333, 0.1667, 0.1591], ["N", 0.5, 0.5, 0.1591], ["N", 0.6667, 0.8333, 0.1591], ["N", 0.5, 0.0, 0.1591], ["N", 0.6667, 0.3333, 0.1591], ["N", 0.8333, 0.6667, 0.1591], ["N", 0.8333, 0.1667, 0.1591], ["Ga", 0.0, 0.5, 0.1961], ["Ga", 0.1667, 0.8333, 0.1961], ["Ga", 0.0, 0.0, 0.1961], ["Ga", 0.1667, 0.3333, 0.1961], ["Ga", 0.3333, 0.6667, 0.1961], ["Ga", 0.3333, 0.1667, 0.1961], ["Ga", 0.5, 0.5, 0.1961], ["Ga", 0.6667, 0.8333, 0.1961], ["Ga", 0.5, 0.0, 0.1961], ["Ga", 0.6667, 0.3333, 0.1961], ["Ga", 0.8333, 0.6667, 0.1961], ["Ga", 0.8333, 0.1667, 0.1961], ["N", 0.1667, 0.6667, 0.2082], ["N", 0.3333, 1.0, 0.2082], ["N", 0.1667, 0.1667, 0.2082], ["N", 0.3333, 0.5, 0.2082], ["N", 0.5, 0.8333, 0.2082], ["N", 0.5, 0.3333, 0.2082], ["N", 0.6667, 0.6667, 0.2082], ["N", 0.8333, 1.0, 0.2082], ["N", 0.6667, 0.1667, 0.2082], ["N", 0.8333, 0.5, 0.2082], ["N", 0.0, 0.8333, 0.2082], ["N", 1.0, 0.3333, 0.2082], ["H", 0.3333, 1.0, 0.2274], ["H", 0.1667, 0.1667, 0.2274], ["H", 0.3333, 0.5, 0.2274], ["H", 0.5, 0.8333, 0.2274], ["H", 0.6667, 0.6667, 0.2274], ["H", 0.6667, 0.1667, 0.2274], ["H", 0.8333, 0.5, 0.2274], ["H", 0.0, 0.8333, 0.2274], ["H", 1.0, 0.3333, 0.2274], ["P", 0.3425, 0.4825, 0.6884], ["O", 0.1235, 0.7837, 0.6683], ["P", 0.8485, 0.8198, 0.8333], ["O", 0.8968, 0.161, 0.8444], ["O", 0.434, 0.3237, 0.7545], ["O", 0.9808, 0.153, 0.6135], ["P", 0.8359, 0.04, 0.6052], ["P", 0.7666, 0.7117, 0.7813], ["O", 0.3969, 0.0243, 0.7006], ["O", 0.7074, 0.1985, 0.9382], ["O", 0.9598, 0.4299, 0.9671], ["O", 0.7208, 0.0846, 0.603], ["O", 0.5535, 0.7541, 0.7415], ["O", 0.311, 0.3572, 0.9286], ["O", 0.8523, 0.8279, 0.8036], ["P", 0.3971, 0.646, 0.7351], ["O", 0.6252, 0.6124, 0.7889], ["O", 0.7519, 0.9935, 0.7402], ["O", 0.6595, 0.406, 0.5591], ["O", 0.8707, 0.6587, 0.7742], ["O", 0.1955, 0.9601, 0.9245], ["P", 0.9809, 0.7399, 0.6615], ["O", 0.6342, 0.5475, 0.7349], ["O", 0.8146, 0.474, 0.8088], ["O", 0.8679, 0.1354, 0.9661], ["O", 0.2911, 0.159, 0.9677], ["O", 0.7678, 0.9229, 0.6244], ["P", 0.5072, 0.645, 0.5762], ["O", 0.132, 0.2714, 0.5629], ["P", 0.5775, 0.1818, 0.9502], ["O", 0.8512, 0.762, 0.5964], ["Hf", 0.4446, 0.2183, 0.6853], ["O", 0.6745, 0.3627, 0.7563], ["O", 0.5628, 0.9998, 0.5639], ["O", 0.4002, 0.6151, 0.7054], ["P", 0.7072, 0.5216, 0.6559], ["O", 0.6513, 0.0881, 0.7082], ["O", 0.0577, 0.407, 0.6491], ["P", 0.8343, 0.6206, 0.9375], ["O", 0.8976, 0.0208, 0.8825], ["O", 0.3233, 0.2185, 0.6542], ["O", 0.8683, 0.0046, 0.5789], ["O", 0.6275, 0.3804, 0.6662], ["Hf", 0.0921, 0.1196, 0.5844], ["O", 0.5394, 0.6525, 0.6043], ["O", 0.6293, 0.768, 0.5631], ["O", 0.3757, 0.5087, 0.7477], ["O", 0.2698, 0.3448, 0.786], ["O", 0.9605, 0.9705, 0.9666], ["O", 0.7408, 0.6679, 0.9286], ["O", 0.8312, 0.695, 0.8454], ["O", 0.1607, 0.8292, 0.9652], ["O", 0.9231, 0.6735, 0.5598], ["O", 0.498, 0.0417, 0.9647], ["P", 0.2421, 0.6221, 0.916], ["O", 0.7578, 0.8121, 0.7104], ["O", 0.7965, 0.221, 0.5632], ["O", 0.4868, 0.503, 0.5657], ["O", 0.3706, 0.6469, 0.5694], ["P", 0.9755, 0.7742, 0.5822], ["O", 0.9976, 0.7246, 0.9275], ["O", 0.4633, 0.3669, 0.6168], ["Hf", 0.1855, 0.6531, 0.5859], ["O", 0.242, 0.5866, 0.6194], ["P", 0.9197, 0.5595, 0.7893], ["P", 0.5775, 0.3982, 0.739], ["O", 0.2437, 0.7607, 0.9275], ["O", 0.189, 0.2621, 0.7416], ["O", 0.8563, 0.627, 0.9665], ["P", 0.8216, 0.0655, 0.9031], ["O", 0.061, 0.5091, 0.5641], ["O", 0.8579, 0.4514, 0.7203], ["O", 0.797, 0.2294, 0.7453], ["O", 0.7897, 0.8168, 0.759], ["O", 0.7449, 0.5421, 0.6276], ["O", 0.5467, 0.0264, 0.7533], ["O", 0.4826, 0.187, 0.9292], ["O", 0.2341, 0.1559, 0.6109], ["O", 0.3155, 0.541, 0.6628], ["O", 0.9828, 0.9713, 0.842], ["O", 0.6111, 0.3058, 0.9679], ["O", 0.6974, 0.8753, 0.9658], ["P", 0.6663, 0.1282, 0.579], ["O", 0.0644, 0.7347, 0.599], ["P", 0.6689, 0.0775, 0.7373], ["O", 0.0069, 0.1194, 0.7089], ["O", 0.9223, 0.4616, 0.7668], ["P", 0.3194, 0.2768, 0.6292], ["Hf", 0.2984, 0.1657, 0.9331], ["O", 0.815, 0.4812, 0.9273], ["P", 0.319, 0.454, 0.9501], ["O", 0.2613, 0.1738, 0.7044], ["Hf", 0.7209, 0.7227, 0.6257], ["P", 0.8171, 0.382, 0.7446], ["P", 0.3135, 0.3585, 0.7601], ["P", 0.1473, 0.8183, 0.9368], ["O", 0.6557, 0.6278, 0.6595], ["O", 0.75, 0.8834, 0.8431], ["O", 0.2468, 0.3679, 0.6285], ["O", 0.8624, 0.5947, 0.6702], ["P", 0.8833, 0.0295, 0.8521], ["O", 0.5032, 0.8791, 0.68], ["O", 0.8499, 0.987, 0.9275], ["O", 0.4537, 0.5077, 0.9655], ["O", 0.0644, 0.9273, 0.5719], ["O", 0.0636, 0.6499, 0.7989], ["O", 0.3249, 0.6547, 0.8934], ["O", 0.5521, 0.3045, 0.7164], ["Hf", 0.507, 0.3153, 0.5823], ["P", 0.1552, 0.2138, 0.7126], ["O", 0.5583, 0.131, 0.6682], ["O", 0.3181, 0.5881, 0.9401], ["P", 0.7161, 0.8381, 0.7347], ["O", 0.3398, 0.1876, 0.5634], ["O", 0.2977, 0.6892, 0.7417], ["P", 0.5174, 0.0131, 0.6878], ["O", 0.9282, 0.8158, 0.646], ["O", 0.4403, 0.4294, 0.6861], ["O", 0.2563, 0.8024, 0.56], ["O", 0.0911, 0.507, 0.9172], ["O", 0.5905, 0.1949, 0.5915], ["Hf", 0.9052, 0.3647, 0.9333], ["O", 0.1987, 0.3687, 0.6991], ["P", 0.2012, 0.4754, 0.6403], ["O", 0.1883, 0.3722, 0.9667], ["O", 0.9195, 0.219, 0.9103], ["O", 0.6739, 0.0112, 0.8985], ["P", 0.8406, 0.991, 0.9564]]}, "structure_after_r2scan": {"lattice_angstrom": [[9.567, 5.524, 0.0], [-9.567, 5.524, 0.0], [0.0, 0.0, 52.983]], "sites_fractional": [["Ga", 0.0056, 0.5007, 0.5307], ["Ga", 0.1809, 0.8312, 0.5287], ["Ga", 0.0011, 0.9906, 0.5279], ["Ga", 0.1657, 0.3332, 0.5292], ["Ga", 0.333, 0.6735, 0.5312], ["Ga", 0.3331, 0.168, 0.5283], ["Ga", 0.5035, 0.4975, 0.5296], ["Ga", 0.6653, 0.8288, 0.5292], ["Ga", 0.5012, 0.9978, 0.5312], ["Ga", 0.6674, 0.3379, 0.529], ["Ga", 0.8377, 0.6625, 0.5286], ["Ga", 0.8293, 0.1738, 0.5302], ["N", 0.1676, 0.661, 0.5157], ["N", 0.3397, 0.0047, 0.5175], ["N", 0.1621, 0.1621, 0.5172], ["N", 0.3355, 0.5033, 0.5189], ["N", 0.5013, 0.8335, 0.518], ["N", 0.4959, 0.333, 0.5157], ["N", 0.6709, 0.6644, 0.5175], ["N", 0.8337, 0.0006, 0.5198], ["N", 0.6614, 0.1661, 0.5167], ["N", 0.8396, 0.4988, 0.5174], ["N", 0.0076, 0.8297, 0.517], ["N", 0.9985, 0.3319, 0.5177], ["Ga", 0.1666, 0.6653, 0.48], ["Ga", 0.3351, 0.0011, 0.4806], ["Ga", 0.1665, 0.1665, 0.4803], ["Ga", 0.3338, 0.5012, 0.4814], ["Ga", 0.499, 0.8333, 0.4809], ["Ga", 0.4995, 0.3335, 0.4799], ["Ga", 0.6669, 0.6655, 0.4805], ["Ga", 0.8331, 0.0008, 0.4811], ["Ga", 0.6651, 0.1664, 0.4805], ["Ga", 0.8348, 0.4996, 0.4807], ["Ga", 0.0015, 0.8324, 0.4802], ["Ga", 0.9996, 0.3338, 0.4809], ["N", 0.0, 0.5, 0.4685], ["N", 0.1667, 0.8333, 0.4685], ["N", 0.0, 0.0, 0.4685], ["N", 0.1667, 0.3333, 0.4685], ["N", 0.3333, 0.6667, 0.4685], ["N", 0.3333, 0.1667, 0.4685], ["N", 0.5, 0.5, 0.4685], ["N", 0.6667, 0.8333, 0.4685], ["N", 0.5, 0.0, 0.4685], ["N", 0.6667, 0.3333, 0.4685], ["N", 0.8333, 0.6667, 0.4685], ["N", 0.8333, 0.1667, 0.4685], ["Ga", 0.0, 0.5, 0.4315], ["Ga", 0.1667, 0.8333, 0.4315], ["Ga", 0.0, 0.0, 0.4315], ["Ga", 0.1667, 0.3333, 0.4315], ["Ga", 0.3333, 0.6667, 0.4315], ["Ga", 0.3333, 0.1667, 0.4315], ["Ga", 0.5, 0.5, 0.4315], ["Ga", 0.6667, 0.8333, 0.4315], ["Ga", 0.5, 0.0, 0.4315], ["Ga", 0.6667, 0.3333, 0.4315], ["Ga", 0.8333, 0.6667, 0.4315], ["Ga", 0.8333, 0.1667, 0.4315], ["N", 0.1667, 0.6667, 0.4194], ["N", 0.3333, 1.0, 0.4194], ["N", 0.1667, 0.1667, 0.4194], ["N", 0.3333, 0.5, 0.4194], ["N", 0.5, 0.8333, 0.4194], ["N", 0.5, 0.3333, 0.4194], ["N", 0.6667, 0.6667, 0.4194], ["N", 0.8333, 1.0, 0.4194], ["N", 0.6667, 0.1667, 0.4194], ["N", 0.8333, 0.5, 0.4194], ["N", 0.0, 0.8333, 0.4194], ["N", 1.0, 0.3333, 0.4194], ["Ga", 0.1667, 0.6667, 0.3825], ["Ga", 0.3333, 1.0, 0.3825], ["Ga", 0.1667, 0.1667, 0.3825], ["Ga", 0.3333, 0.5, 0.3825], ["Ga", 0.5, 0.8333, 0.3825], ["Ga", 0.5, 0.3333, 0.3825], ["Ga", 0.6667, 0.6667, 0.3825], ["Ga", 0.8333, 1.0, 0.3825], ["Ga", 0.6667, 0.1667, 0.3825], ["Ga", 0.8333, 0.5, 0.3825], ["Ga", 0.0, 0.8333, 0.3825], ["Ga", 1.0, 0.3333, 0.3825], ["N", 0.0, 0.5, 0.3704], ["N", 0.1667, 0.8333, 0.3704], ["N", 0.0, 0.0, 0.3704], ["N", 0.1667, 0.3333, 0.3704], ["N", 0.3333, 0.6667, 0.3704], ["N", 0.3333, 0.1667, 0.3704], ["N", 0.5, 0.5, 0.3704], ["N", 0.6667, 0.8333, 0.3704], ["N", 0.5, 0.0, 0.3704], ["N", 0.6667, 0.3333, 0.3704], ["N", 0.8333, 0.6667, 0.3704], ["N", 0.8333, 0.1667, 0.3704], ["Ga", 0.0, 0.5, 0.3335], ["Ga", 0.1667, 0.8333, 0.3335], ["Ga", 0.0, 0.0, 0.3335], ["Ga", 0.1667, 0.3333, 0.3335], ["Ga", 0.3333, 0.6667, 0.3335], ["Ga", 0.3333, 0.1667, 0.3335], ["Ga", 0.5, 0.5, 0.3335], ["Ga", 0.6667, 0.8333, 0.3335], ["Ga", 0.5, 0.0, 0.3335], ["Ga", 0.6667, 0.3333, 0.3335], ["Ga", 0.8333, 0.6667, 0.3335], ["Ga", 0.8333, 0.1667, 0.3335], ["N", 0.1667, 0.6667, 0.3214], ["N", 0.3333, 1.0, 0.3214], ["N", 0.1667, 0.1667, 0.3214], ["N", 0.3333, 0.5, 0.3214], ["N", 0.5, 0.8333, 0.3214], ["N", 0.5, 0.3333, 0.3214], ["N", 0.6667, 0.6667, 0.3214], ["N", 0.8333, 1.0, 0.3214], ["N", 0.6667, 0.1667, 0.3214], ["N", 0.8333, 0.5, 0.3214], ["N", 0.0, 0.8333, 0.3214], ["N", 1.0, 0.3333, 0.3214], ["H", 0.3333, 1.0, 0.3021], ["H", 0.1667, 0.1667, 0.3021], ["H", 0.3333, 0.5, 0.3021], ["H", 0.5, 0.8333, 0.3021], ["H", 0.6667, 0.6667, 0.3021], ["H", 0.6667, 0.1667, 0.3021], ["H", 0.8333, 0.5, 0.3021], ["H", 0.0, 0.8333, 0.3021], ["H", 1.0, 0.3333, 0.3021], ["Ga", 0.9946, 0.493, 0.9984], ["Ga", 0.1672, 0.8346, 0.0004], ["Ga", 0.9992, 0.9981, 0.0013], ["Ga", 0.1661, 0.3346, 0.0008], ["Ga", 0.3321, 0.6671, 0.004], ["Ga", 0.3316, 0.1678, 0.0003], ["Ga", 0.497, 0.4995, 1.0], ["Ga", 0.6707, 0.8363, 0.9997], ["Ga", 0.5031, 0.0086, 0.9987], ["Ga", 0.6652, 0.3344, 0.0019], ["Ga", 0.8361, 0.6649, 0.9992], ["Ga", 0.8387, 0.1647, 0.0009], ["N", 0.1628, 0.6643, 0.0111], ["N", 0.3347, 0.0014, 0.0118], ["N", 0.1646, 0.1669, 0.0122], ["N", 0.3334, 0.502, 0.0131], ["N", 0.5012, 0.8376, 0.0102], ["N", 0.4965, 0.3348, 0.0127], ["N", 0.6673, 0.6663, 0.0104], ["N", 0.8333, 0.9973, 0.0138], ["N", 0.6715, 0.1679, 0.0119], ["N", 0.8333, 0.4989, 0.0124], ["N", 0.0008, 0.832, 0.0121], ["N", 0.001, 0.3324, 0.0126], ["Ga", 0.1644, 0.6658, 0.0491], ["Ga", 0.3338, 0.0005, 0.0488], ["Ga", 0.1662, 0.1666, 0.0491], ["Ga", 0.3333, 0.4992, 0.0499], ["Ga", 0.5016, 0.8355, 0.0489], ["Ga", 0.4991, 0.3335, 0.0493], ["Ga", 0.6673, 0.6666, 0.0484], ["Ga", 0.8337, 0.0001, 0.0498], ["Ga", 0.6678, 0.1668, 0.049], ["Ga", 0.8338, 0.5001, 0.049], ["Ga", 0.9997, 0.833, 0.049], ["Ga", 1.0, 0.3333, 0.0491], ["N", 0.0, 0.5, 0.0611], ["N", 0.1667, 0.8333, 0.0611], ["N", 0.0, 0.0, 0.0611], ["N", 0.1667, 0.3333, 0.0611], ["N", 0.3333, 0.6667, 0.0611], ["N", 0.3333, 0.1667, 0.0611], ["N", 0.5, 0.5, 0.0611], ["N", 0.6667, 0.8333, 0.0611], ["N", 0.5, 0.0, 0.0611], ["N", 0.6667, 0.3333, 0.0611], ["N", 0.8333, 0.6667, 0.0611], ["N", 0.8333, 0.1667, 0.0611], ["Ga", 0.0, 0.5, 0.098], ["Ga", 0.1667, 0.8333, 0.098], ["Ga", 0.0, 0.0, 0.098], ["Ga", 0.1667, 0.3333, 0.098], ["Ga", 0.3333, 0.6667, 0.098], ["Ga", 0.3333, 0.1667, 0.098], ["Ga", 0.5, 0.5, 0.098], ["Ga", 0.6667, 0.8333, 0.098], ["Ga", 0.5, 0.0, 0.098], ["Ga", 0.6667, 0.3333, 0.098], ["Ga", 0.8333, 0.6667, 0.098], ["Ga", 0.8333, 0.1667, 0.098], ["N", 0.1667, 0.6667, 0.1101], ["N", 0.3333, 1.0, 0.1101], ["N", 0.1667, 0.1667, 0.1101], ["N", 0.3333, 0.5, 0.1101], ["N", 0.5, 0.8333, 0.1101], ["N", 0.5, 0.3333, 0.1101], ["N", 0.6667, 0.6667, 0.1101], ["N", 0.8333, 1.0, 0.1101], ["N", 0.6667, 0.1667, 0.1101], ["N", 0.8333, 0.5, 0.1101], ["N", 0.0, 0.8333, 0.1101], ["N", 1.0, 0.3333, 0.1101], ["Ga", 0.1667, 0.6667, 0.1471], ["Ga", 0.3333, 1.0, 0.1471], ["Ga", 0.1667, 0.1667, 0.1471], ["Ga", 0.3333, 0.5, 0.1471], ["Ga", 0.5, 0.8333, 0.1471], ["Ga", 0.5, 0.3333, 0.1471], ["Ga", 0.6667, 0.6667, 0.1471], ["Ga", 0.8333, 1.0, 0.1471], ["Ga", 0.6667, 0.1667, 0.1471], ["Ga", 0.8333, 0.5, 0.1471], ["Ga", 0.0, 0.8333, 0.1471], ["Ga", 1.0, 0.3333, 0.1471], ["N", 0.0, 0.5, 0.1591], ["N", 0.1667, 0.8333, 0.1591], ["N", 0.0, 0.0, 0.1591], ["N", 0.1667, 0.3333, 0.1591], ["N", 0.3333, 0.6667, 0.1591], ["N", 0.3333, 0.1667, 0.1591], ["N", 0.5, 0.5, 0.1591], ["N", 0.6667, 0.8333, 0.1591], ["N", 0.5, 0.0, 0.1591], ["N", 0.6667, 0.3333, 0.1591], ["N", 0.8333, 0.6667, 0.1591], ["N", 0.8333, 0.1667, 0.1591], ["Ga", 0.0, 0.5, 0.1961], ["Ga", 0.1667, 0.8333, 0.1961], ["Ga", 0.0, 0.0, 0.1961], ["Ga", 0.1667, 0.3333, 0.1961], ["Ga", 0.3333, 0.6667, 0.1961], ["Ga", 0.3333, 0.1667, 0.1961], ["Ga", 0.5, 0.5, 0.1961], ["Ga", 0.6667, 0.8333, 0.1961], ["Ga", 0.5, 0.0, 0.1961], ["Ga", 0.6667, 0.3333, 0.1961], ["Ga", 0.8333, 0.6667, 0.1961], ["Ga", 0.8333, 0.1667, 0.1961], ["N", 0.1667, 0.6667, 0.2082], ["N", 0.3333, 1.0, 0.2082], ["N", 0.1667, 0.1667, 0.2082], ["N", 0.3333, 0.5, 0.2082], ["N", 0.5, 0.8333, 0.2082], ["N", 0.5, 0.3333, 0.2082], ["N", 0.6667, 0.6667, 0.2082], ["N", 0.8333, 1.0, 0.2082], ["N", 0.6667, 0.1667, 0.2082], ["N", 0.8333, 0.5, 0.2082], ["N", 0.0, 0.8333, 0.2082], ["N", 1.0, 0.3333, 0.2082], ["H", 0.3333, 1.0, 0.2274], ["H", 0.1667, 0.1667, 0.2274], ["H", 0.3333, 0.5, 0.2274], ["H", 0.5, 0.8333, 0.2274], ["H", 0.6667, 0.6667, 0.2274], ["H", 0.6667, 0.1667, 0.2274], ["H", 0.8333, 0.5, 0.2274], ["H", 0.0, 0.8333, 0.2274], ["H", 1.0, 0.3333, 0.2274], ["P", 0.3229, 0.5187, 0.6883], ["O", 0.0932, 0.8404, 0.6801], ["P", 0.8573, 0.8676, 0.8322], ["O", 0.8782, 0.1934, 0.8487], ["O", 0.4239, 0.3756, 0.7604], ["O", 0.9998, 0.1637, 0.6131], ["P", 0.8517, 0.075, 0.6029], ["P", 0.7536, 0.7543, 0.7826], ["O", 0.3738, 0.0741, 0.7074], ["O", 0.7316, 0.2226, 0.9402], ["O", 0.9858, 0.4535, 0.9654], ["O", 0.7583, 0.1476, 0.6018], ["O", 0.5457, 0.7904, 0.7412], ["O", 0.3214, 0.363, 0.928], ["O", 0.8531, 0.8774, 0.8028], ["P", 0.3905, 0.6876, 0.7335], ["O", 0.6124, 0.6715, 0.792], ["O", 0.7408, 0.0299, 0.7402], ["O", 0.638, 0.4072, 0.5582], ["O", 0.8443, 0.6858, 0.7762], ["O", 0.2173, 0.9691, 0.9245], ["P", 0.9514, 0.7968, 0.6729], ["O", 0.6286, 0.5928, 0.7401], ["O", 0.7735, 0.494, 0.8099], ["O", 0.8728, 0.1381, 0.9672], ["O", 0.3065, 0.1659, 0.9662], ["O", 0.7595, 0.9523, 0.6196], ["P", 0.5124, 0.6586, 0.5772], ["O", 0.1432, 0.3044, 0.5629], ["P", 0.5953, 0.1966, 0.9506], ["O", 0.8886, 0.8227, 0.6014], ["Hf", 0.4214, 0.2552, 0.6879], ["O", 0.6489, 0.3866, 0.7578], ["O", 0.5815, 0.0204, 0.5648], ["O", 0.4084, 0.6509, 0.7045], ["P", 0.6988, 0.5633, 0.6606], ["O", 0.6267, 0.1314, 0.7132], ["O", 0.0572, 0.3987, 0.6421], ["P", 0.8555, 0.6433, 0.9372], ["O", 0.9013, 0.0441, 0.8829], ["O", 0.3219, 0.2374, 0.6518], ["O", 0.8801, 0.0492, 0.5756], ["O", 0.6174, 0.4186, 0.669], ["Hf", 0.1122, 0.1505, 0.5824], ["O", 0.5509, 0.6738, 0.6047], ["O", 0.6343, 0.7764, 0.5629], ["O", 0.358, 0.5488, 0.7472], ["O", 0.244, 0.3994, 0.7869], ["O", 0.9682, 0.9754, 0.9664], ["O", 0.7784, 0.7079, 0.9277], ["O", 0.8564, 0.7488, 0.8437], ["O", 0.183, 0.8419, 0.9656], ["O", 0.8783, 0.6893, 0.5628], ["O", 0.5161, 0.0542, 0.9645], ["P", 0.2652, 0.6342, 0.9167], ["O", 0.7571, 0.8513, 0.7113], ["O", 0.7915, 0.257, 0.5601], ["O", 0.4849, 0.5128, 0.5669], ["O", 0.3754, 0.6596, 0.5701], ["P", 0.9722, 0.8051, 0.5809], ["O", 0.0225, 0.7302, 0.9281], ["O", 0.4993, 0.4035, 0.6188], ["Hf", 0.1945, 0.6787, 0.5848], ["O", 0.239, 0.6177, 0.6188], ["P", 0.8883, 0.5853, 0.7925], ["P", 0.5606, 0.4417, 0.7429], ["O", 0.2697, 0.7738, 0.9285], ["O", 0.1848, 0.2978, 0.743], ["O", 0.8708, 0.6437, 0.9664], ["P", 0.8304, 0.0857, 0.9047], ["O", 0.0632, 0.5357, 0.5639], ["O", 0.8334, 0.4718, 0.7223], ["O", 0.7791, 0.2597, 0.7498], ["O", 0.7813, 0.8556, 0.7595], ["O", 0.7727, 0.5976, 0.6345], ["O", 0.5351, 0.0497, 0.7585], ["O", 0.5031, 0.1996, 0.9288], ["O", 0.2733, 0.2291, 0.6064], ["O", 0.2831, 0.5794, 0.6642], ["O", 0.9842, 0.025, 0.8401], ["O", 0.6195, 0.3173, 0.9684], ["O", 0.7051, 0.8778, 0.9654], ["P", 0.676, 0.1592, 0.5786], ["O", 0.0841, 0.779, 0.5922], ["P", 0.6529, 0.1093, 0.7414], ["O", 0.9844, 0.1751, 0.7122], ["O", 0.8985, 0.4946, 0.7693], ["P", 0.349, 0.327, 0.6295], ["Hf", 0.318, 0.1752, 0.9316], ["O", 0.8219, 0.4991, 0.9271], ["P", 0.3258, 0.4527, 0.9503], ["O", 0.227, 0.2096, 0.7022], ["Hf", 0.7312, 0.7625, 0.6282], ["P", 0.7957, 0.4103, 0.7472], ["P", 0.2983, 0.4061, 0.762], ["P", 0.1711, 0.829, 0.9373], ["O", 0.6293, 0.6559, 0.6591], ["O", 0.7499, 0.9161, 0.8439], ["O", 0.3016, 0.4385, 0.6295], ["O", 0.8325, 0.6488, 0.6802], ["P", 0.8768, 0.064, 0.8531], ["O", 0.4615, 0.9095, 0.689], ["O", 0.8608, 0.0022, 0.9277], ["O", 0.4609, 0.5051, 0.9656], ["O", 0.0502, 0.9504, 0.5653], ["O", 0.03, 0.6751, 0.8028], ["O", 0.3602, 0.6668, 0.8959], ["O", 0.5169, 0.3586, 0.7186], ["Hf", 0.4922, 0.3242, 0.5834], ["P", 0.1348, 0.2578, 0.7143], ["O", 0.5262, 0.1571, 0.6727], ["O", 0.322, 0.5879, 0.9422], ["P", 0.7086, 0.8761, 0.7352], ["O", 0.3263, 0.19, 0.5627], ["O", 0.2898, 0.7322, 0.7371], ["P", 0.4862, 0.0496, 0.6946], ["O", 0.9042, 0.8681, 0.6547], ["O", 0.4045, 0.4527, 0.6807], ["O", 0.2811, 0.8176, 0.5563], ["O", 0.1112, 0.527, 0.9156], ["O", 0.5848, 0.2094, 0.5908], ["Hf", 0.9232, 0.3919, 0.9317], ["O", 0.1863, 0.418, 0.7024], ["P", 0.2033, 0.5022, 0.6388], ["O", 0.1946, 0.3644, 0.9663], ["O", 0.9341, 0.2383, 0.9117], ["O", 0.6825, 0.0359, 0.9015], ["P", 0.8482, 0.9969, 0.9566]]}, "definitions": "The barrier for holes is the channel's valence edge less the insulator's, and that for electrons is the insulator's conduction edge less the channel's. By our own rule, the glass's valence edge passes over one filled level for every 20 anions, which in oxides usually puts it 0.2 to 0.7 eV under the highest, and with nitrogen can put it further. Its conduction edge passes over up to as many empty levels that are spread over fewer than ten atoms.", "run_times": ["r²SCAN and HSE06 on the channel's crystal (4 atoms): 11 s on 16 vCPUs (Intel Xeon).", "melt, quench and vibrations of the glass with PET-MAD, 6 runs (102 atoms): 901 to 1,815 s each on 4 vCPUs (AMD EPYC, Intel Xeon).", "r²SCAN relaxation of the glass in the DFT code, 6 runs (102 atoms): 179 to 1,545 s each on 16 vCPUs (AMD EPYC, Intel Xeon).", "levels of the glass in the DFT code, once with HSE06 and twice with dielectric-dependent PBE0, 6 runs (102 atoms): 426 to 597 s each on 16 vCPUs (Intel Xeon).", "melt and quench of the insulator on the channel with PET-MAD, 10 runs (296 atoms): 1,291 to 1,696 s each on 16 vCPUs (AMD EPYC, Intel Xeon).", "r²SCAN relaxation of the stack in the DFT code, 10 runs (386 atoms): 593 to 1,835 s each on 16 vCPUs (AMD EPYC, Intel Xeon)."]}